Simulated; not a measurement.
{"formula": "YHgPb2", "space_group": "P4/mmm", "property": "plasma frequency and Fermi velocity", "method": {"name": "r²SCAN", "program": "The DFT code and BoltzTraP2 26.3.1", "known_error": "In our tests on 28 metals, its plasma frequencies missed the measured ones by 13% in the median and were mostly too high, most of all in the magnets Fe and FeSn, at 1.7 and 2.6 times the measured."}, "notes": ["BoltzTraP2 interpolated the bands from 1155 irreducible k-points. The sums over the Fermi surface are at 300 K, without spin–orbit coupling. The plasma frequency is Drude's, unscreened. All electrons are taken to have one mean free path λ, which isn't calculated. Correlations that make electrons heavier are left out."], "structure": {"cell": {"a": 4.827, "c": 4.575}, "sites": [["Y", "1a", 0, 0, 0], ["Hg", "1c", 0.5, 0.5, 0], ["Pb", "2e", 0, 0.5, 0.5]], "relaxed_in": "r²SCAN", "starting_structure": "a calculated one from the Alexandria database"}, "values": {"plasma_frequency_eV": 6.69, "rms_fermi_velocity_1e5_m_per_s": 9.83, "resistivity_times_mean_free_path_1e-16_ohm_m2": 11.8, "lowest_plasma_frequency_eV": 5.9, "highest_plasma_frequency_eV": 7.06, "resistivity_times_mean_free_path_along_best_axis_1e-16_ohm_m2": 10.9, "resistivity_times_mean_free_path_along_worst_axis_1e-16_ohm_m2": 14.1}, "ground_state": {"method": "r²SCAN", "program": "dft", "energy_above_hull_meV_per_atom": 5, "magnetic_order": "none"}, "notes_on_the_results": {"notes": ["The plasma frequency is 7.06 eV in the ab plane and 5.90 along c, with a root mean square of 6.69. On their own k-mesh, these sums have 0.47 states per eV and atom at the Fermi level.", "The resistivity times λ is 10.9 × 10⁻¹⁶ Ω m² in the ab plane and 14.1 along c, with a harmonic mean of 11.8."]}, "run_times": {"this_property": ["r²SCAN single point with band energies, 6 runs (4 atoms, 384 k-points): from 17 s (bands at 80 k-points) to 22 s (bands at 448 k-points) on 4 vCPUs (Intel Xeon), summing to 1.9 min.", "r²SCAN single point with band energies (4 atoms, 384 k-points, bands at 1,155 k-points): 12 s on 16 vCPUs (Intel Xeon).", "BoltzTraP2, band interpolation and Boltzmann transport, 4 runs (4 atoms, 3 bands): from 10 s (448 irreducible k-points) to 21 s (1,155 irreducible k-points) on 4 vCPUs (Intel Xeon), summing to 63 s.", "Together these used 15 vCPU-minutes."]}}